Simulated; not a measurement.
{"series": "Knocking N off bare GaN(10-10), from atom 90", "what_changes": "the kick's angle from the normal, at one azimuth", "about": "These values are gathered from the members' own records, and the series may have further members that aren't given here. A pair of members is compared in the methods that have both. The methods disagree on it if two put it in opposite orders, each by more than any stated margin, and it's otherwise too close to tell if one is within that margin. Signs are counted likewise. A percentage is null where the mean size is within the margin. Agreement between methods doesn't show that they're right.", "quantities": [{"quantity": "the least kick that takes it off, in eV", "methods_and_checks": ["Molecular dynamics in r²SCAN in VASP, on few k-points, with each threshold found to within 3%. Where surfaces are compared, each has one site, chosen for its few bonds to the host, and beside a foreign atom if any is. It needn't be the easiest site. A group's atoms all get the same velocity, and the threshold for a recoil of just one of them could be quite different. A sample was searched again in other functionals. Three thresholds in r²SCAN were checked against electron-beam damage. A threshold's largest part is the energy to free an atom, which was checked by 24 elements' cohesive energies, without zero-point or spin–orbit terms. In r²SCAN those are a mean of 0.36 eV (6%) off, and the differences between elements 0.51 eV (25%), of which 94% have the right sign. The three thresholds meet the marks that were set beforehand, and those differences miss theirs, of 20%. Neither check has a surface of this sort, so it's unchecked."], "members": [{"member": "0°", "note": "After a weaker kick it comes back while moving fast sideways, and might then bounce off.", "r²SCAN": 7.96}, {"member": "25°", "note": "After a weaker kick it comes back while moving fast sideways, and might then bounce off.", "r²SCAN": 8.41}, {"member": "50°", "note": "It probably has to squeeze past another atom. After a weaker kick it comes back while moving fast sideways, and might then bounce off.", "r²SCAN": 8.22}]}, {"quantity": "the frozen removal energy, in eV", "methods_and_checks": ["In VASP, on few k-points. The energy to take the kicked atoms far away with every atom frozen, theirs and the slab's, as single points on the r²SCAN structure. The slab and the free atoms are each neutral, and each the lowest that a few starting spins led to. The other methods start from r²SCAN's electronic states, and only rVV10 has long-range dispersion. Nothing relaxes, so it's more than a desorption energy. It can't be measured."], "members": [{"member": "0°", "r²SCAN": 6.89, "r²SCAN+rVV10": 6.99, "PBEsol": 7.4, "RPBE": 6.42, "HSE06": 6.98}, {"member": "25°", "r²SCAN": 6.89, "r²SCAN+rVV10": 6.99, "PBEsol": 7.4, "RPBE": 6.42, "HSE06": 6.98}, {"member": "50°", "r²SCAN": 6.89, "r²SCAN+rVV10": 6.99, "PBEsol": 7.4, "RPBE": 6.42, "HSE06": 6.98}], "agreement": {"margin": 0.1, "all methods": {"on_each_member's_sign": {"agree": 3, "disagree": 0}, "on_each_pair's_order": {"agree": 0, "disagree": 0, "too_close_to_tell": 3}}, "r²SCAN+rVV10 against r²SCAN": {"on_each_member's_sign": {"agree": 3, "disagree": 0}, "on_each_pair's_order": {"agree": 0, "disagree": 0, "too_close_to_tell": 3}, "mean_difference": 0.1, "mean_absolute_difference_as_percent_of_the_mean_size": 1.5, "mean_absolute_difference_in_changes_between_members_as_percent_of_their_mean_size": null}, "PBEsol against r²SCAN": {"on_each_member's_sign": {"agree": 3, "disagree": 0}, "on_each_pair's_order": {"agree": 0, "disagree": 0, "too_close_to_tell": 3}, "mean_difference": 0.51, "mean_absolute_difference_as_percent_of_the_mean_size": 7.4, "mean_absolute_difference_in_changes_between_members_as_percent_of_their_mean_size": null}, "RPBE against r²SCAN": {"on_each_member's_sign": {"agree": 3, "disagree": 0}, "on_each_pair's_order": {"agree": 0, "disagree": 0, "too_close_to_tell": 3}, "mean_difference": -0.47, "mean_absolute_difference_as_percent_of_the_mean_size": 6.8, "mean_absolute_difference_in_changes_between_members_as_percent_of_their_mean_size": null}, "HSE06 against r²SCAN": {"on_each_member's_sign": {"agree": 3, "disagree": 0}, "on_each_pair's_order": {"agree": 0, "disagree": 0, "too_close_to_tell": 3}, "mean_difference": 0.09, "mean_absolute_difference_as_percent_of_the_mean_size": 1.3, "mean_absolute_difference_in_changes_between_members_as_percent_of_their_mean_size": null}}}]}